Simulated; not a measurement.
{"formula": "Ba6AlSb2", "space_group": "P-62m", "property": "electric field gradients and quadrupole couplings", "method": {"name": "r²SCAN+rVV10", "program": "dft", "known_error": "In our tests on 74 crystals, none a known magnet or with a U, 83 quadrupole couplings lay typically 10% from the measured ones, but small ones can be far off, and in four salts with nearly degenerate d orbitals Fe's Mössbauer splittings were mostly 1.6 to 3 times too large."}, "notes": ["The gradients are for atoms at rest. Vzz is the tensor's principal value of largest size. A coupling is the size of eQVzz/h, for the isotope's tabulated quadrupole moment Q (Stone, IAEA, INDC(NDS)-0833, 2021). A site's number counts its element's sites in the structure's order.", "Spin–orbit coupling is left out, which can move the gradients at and beside Sb. In our tests it moved some heavy elements' by next to nothing, and Bi's in Bi₂Se₃ by over half.", "The gradients are those of the magnetic state, whose order, uneven filling of the orbitals or slight distortion can give a site a gradient or an asymmetry that the structure's symmetry forbids. Where it makes a site's atoms differ, the largest is given. An NQR line leaves out the hyperfine field of that order, which would split it."], "caution": "Some of these results are doubtful; see the notes after them.", "structure": {"cell": {"a": 9.116, "c": 5.307}, "sites": [["Ba", "3f", 0.4222, 0, 0], ["Ba", "3g", 0.7451, 0, 0.5], ["Al", "1a", 0, 0, 0], ["Sb", "2d", "1/3", "2/3", 0.5]], "relaxed_in": "r²SCAN+rVV10", "starting_structure": "a calculated one from the Alexandria database"}, "values": {"sites": {"Ba1": {"Vzz_1e21_V_per_m2": 6.37, "asymmetry": 0.64, "isotope": "137Ba", "quadrupole_coupling_size_MHz": 36.3, "highest_NQR_line_MHz": 19.4}, "Ba2": {"Vzz_1e21_V_per_m2": 4.31, "asymmetry": 0.56, "isotope": "137Ba", "quadrupole_coupling_size_MHz": 24.6, "highest_NQR_line_MHz": 12.9}, "Al": {"Vzz_1e21_V_per_m2": -2.43, "asymmetry": 0.0, "isotope": "27Al", "quadrupole_coupling_size_MHz": 8.61, "highest_NQR_line_MHz": 2.58}, "Sb": {"Vzz_1e21_V_per_m2": 3.42, "asymmetry": 0.0, "Vzz_axis": "along c", "isotope": "121Sb", "quadrupole_coupling_size_MHz": 44.9, "highest_NQR_line_MHz": 13.5}}}, "ground_state": {"method": "r²SCAN+rVV10", "program": "dft", "energy_above_hull_meV_per_atom": 28, "magnetic_order": "ferromagnetic", "kind_of_order_is_decided_in_this_method": false}, "notes_on_the_results": {"notes": ["By Löwdin's projections, Sb's p orbital along the axis of Vzz holds 1.33 electrons, and the two across it 1.31 each on average. These counts move charge from anions to cations, so they compare only between sites with like neighbours, and to about 0.03 electron. In our tests an imbalance of under 0.2 electron followed the gradient poorly.", "At Ba1, Ba2 and Al, a coarser mesh of k-points may change the gradient by up to a quarter, or by 0.04 × 10²¹ V/m² where it is small.", "The remaining notes are on the crystal's structure and ground state.", "The magnetic order is undecided, since no order with opposed spins was tried. DFT often gives a metal weak moments that the real one lacks, so this one's may not be real."]}, "run_times": {"this_property": ["r²SCAN+rVV10 single point with electric field gradients, 2 runs (9 atoms, spin-polarised): 68 s (588 k-points) and 2.2 min (1,296 k-points) on 16 vCPUs (AMD EPYC).", "r²SCAN+rVV10 single point (9 atoms, 360 k-points, spin-polarised): 70 s on 16 vCPUs (AMD EPYC).", "Together these used 72 vCPU-minutes."]}}